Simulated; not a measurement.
{"formula": "SrMgZnF6", "space_group": "P-31c", "property": "refractive index and optical absorption", "method": {"name": "r²SCAN by independent particles, moved to HSE06's gap, without excitons, local fields, phonons or spin–orbit coupling", "program": "dft", "known_error": "In our tests on 54 crystals with direct gaps over 1.2 eV, it missed the refractive index measured below the gap by 3% on average, while Abbe numbers were about a quarter too high, and absorption near the edge was often only half the measured."}, "notes": ["The onsets rest on HSE06's gap, which is too narrow in such halides, and leave out excitons, which lower a real edge and so take back part of that error. In our tests on five, that gap lay from 1.5 eV under the measured edge of absorption to 0.3 above it.", "The remaining notes are on the crystal's structure and ground state.", "The gap of a halide in r²SCAN is typically 25 to 35% too narrow, by our tests."], "structure": {"cell": {"a": 5.268, "c": 10.397}, "sites": [["Sr", "2b", 0, 0, 0], ["Mg", "2c", "1/3", "2/3", 0.25], ["Zn", "2d", "2/3", "1/3", 0.25], ["F", "12i", 0.0065, 0.3696, 0.1439]], "relaxed_in": "r²SCAN", "starting_structure": "a calculated one from the Alexandria database"}, "values": {"refractive_index_at_long_wavelengths": 1.41, "electronic_permittivity": 2.0, "refractive_index_at_589_nm": 1.42, "birefringence_at_long_wavelengths": 0.004, "birefringence_at_589_nm": 0.004, "abbe_number": 110, "onset_of_direct_absorption_at_1_per_μm_eV": 8.93, "onset_above_band_gap_eV": 1.06, "onset_of_direct_absorption_at_10_per_μm_eV": 9.38, "direct_absorption_at_589_nm_per_μm": 0, "efficiency_of_an_ideal_solar_cell_0.5_μm_thick_by_direct_absorption_percent": 0.0}, "ground_state": {"method": "r²SCAN", "program": "dft", "energy_above_hull_meV_per_atom": 17, "magnetic_order": "none"}, "notes_on_the_results": {"notes": ["Every transition is moved up by 1.72 eV, which makes the least direct gap 7.86 eV, as in HSE06. That is also its band gap.", "The transition across r²SCAN's least direct gap, at Γ, is weak: its Kane energy 2|p|²/m is 0.05 eV, as a mean over polarisations (0.07 across c and 0.00 along c). That is summed over the 2 transitions within about 0.03 eV of the lowest. The first transition at that point whose mean Kane energy is 1 eV or more lies 1.24 eV higher.", "Direct absorption that is under 1 per μm, but can still matter in a thick piece, begins at the least direct gap of 7.86 eV.", "Some polarisation reaches 1 per μm at 8.73 eV, and at 9.06 eV all of them do, a spread of 0.33 eV. By axis, it is first reached at 8.73 eV across c and 9.06 eV along c.", "Up to 15 eV, the mean ε₂, smoothed, has peaks of 1.3 at 11.4 eV and 1.6 at 13.4 eV."]}, "run_times": {"this_property": ["HSE06 single point with band energies (18 atoms, 32 k-points, bands at 1 k-point): 25 s on 16 vCPUs (AMD EPYC).", "r²SCAN single point with independent-particle optics, 2 runs (18 atoms, 75 k-points): 13 s (1 k-point for the optics, 48 empty bands) and 3.0 min (68 empty bands) on 4 vCPUs (AMD EPYC).", "Together these used 20 vCPU-minutes."]}}